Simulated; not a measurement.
{"formula": "Li4Ca2MgSi2N6", "space_group": "C2/m", "property": "point defect", "of": {"defect": "Cr on Mg's site"}, "method": {"name": "r²SCAN supercell at one k-point, searched from several starting structures in PBEsol, relaxed in VASP, given its energies by single points in our DFT code, corrected for its size, and set against HSE06's band edges", "program": "VASP 6.6.1 for the supercells' structures, with our DFT code for their energies, our DFT code for the band edges and the permittivity, and pydefect 0.10.1 for the correction", "known_error": "Twenty-nine levels of Ti to Cu, nearly all in tetrahedral semiconductors, were 0.2 eV from measured ones on average, but both in gaps of over 3.5 eV were 0.8 too high; formation energies were 0.5 eV off for Schottky and Frenkel pairs, nearly all in halides, and a like calculation of neutral oxygen vacancies was 0.8 eV off. All those tests but the oxygen vacancies' had VASP's energies for the supercells, and not our DFT code's. The cells weren't relaxed again in our DFT code, which would usually change the energies only slightly. A capture's relaxation and emission peak are more sensitive to that."}, "notes": ["Charges from +4 to −2 were calculated, in a supercell of 90 atoms whose images lie 9.8 Å apart. There, at one mean-value k-point, away from Γ, VASP relaxed 42 defect structures with PBEsol, and then, with r²SCAN, the best at each charge that the defect held. A relaxation stops, often at its first step in the second functional, once it is predicted to gain under 4 meV more in the first or 8 meV in the second, and that gain is counted. One that runs out of steps may have up to 50 meV left. The size correction (after Kumagai and Oba) uses a static permittivity of 10 to 31 by axis.", "The remaining notes are on the crystal's structure and ground state.", "The gap in r²SCAN is typically 20 to 30% too narrow, by our tests."], "structure": {"cell": {"a": 5.876, "b": 9.774, "c": 5.597, "beta": 94.88}, "sites": [["Li", "8j", 0.1611, 0.1711, 0.6244], ["Ca", "4g", 0, 0.3221, 0], ["Mg", "2a", 0, 0, 0], ["Si", "4i", 0.3213, 0, 0.3674], ["N", "4i", 0.378, 0, 0.6873], ["N", "8j", 0.1776, 0.1442, 0.2521]], "relaxed_in": "r²SCAN", "starting_structure": "a calculated one from the Materials Project"}, "values": {"host_band_gap_eV": 4.59, "stable_charges": [3, 2, 1, 0, -1], "further_charges_may_be_stable": true, "transition_levels": [{"charges": "+3/+2", "above_valence_band_eV": 0.54, "below_conduction_band_eV": 4.05}, {"charges": "+2/+1", "above_valence_band_eV": 0.62, "below_conduction_band_eV": 3.97}, {"charges": "+1/0", "above_valence_band_eV": 1.47, "below_conduction_band_eV": 3.12}, {"charges": "0/-1", "above_valence_band_eV": 4.38, "below_conduction_band_eV": 0.21}], "formation_energy_with_fermi_level_at_valence_band_top_eV": {"+4": -1.62, "+3": -2.21, "+2": -1.67, "+1": -1.04, "0": 0.43, "-1": 4.8, "-2": 9.6}, "formation_energy_with_fermi_level_in_mid_gap_eV": 0.43, "growth_for_these_energies": {"favours_the_defect": "most", "chemical_potentials_from_elements_at_0_K_eV": {"Cr": 0.0, "Mg": -0.62}, "in_equilibrium_with": ["elemental Cr", "solid Li₂SiN₂ from our own calculations", "solid Li₄Ca₃Si₂N₆ from the Materials Project", "solid CrN from the Materials Project"]}, "unpaired_electrons": {"+3": 1, "+2": 2, "+1": 3, "0": 4, "-1": null}, "capture_of_a_carrier": {"charge_before": 1, "captures": "electron", "zero_phonon_line_eV": 3.12, "relaxation_energy_eV": 1.15, "mean_phonon_energy_meV": 55, "huang_rhys_factor": 20.8, "classical_barrier_to_nonradiative_capture_eV": 0.84, "emission_peak_if_radiative_eV": 1.97, "emission_width_at_300_K_eV": 0.67}}, "ground_state": {"method": "r²SCAN", "program": "our DFT code", "energy_above_hull_meV_per_atom": 0, "magnetic_order": "none"}, "notes_on_the_results": {"notes": ["Aligned by the mean electrostatic potential, HSE06's valence-band top lies 0.61 eV below r²SCAN's, and its conduction-band bottom 0.18 eV above r²SCAN's, whose gap is 3.80 eV with the supercell's settings. Unless it is said below, a deep level stays put while those edges move, so its depth changes by that edge's shift.", "The formation energies and levels are from single points in our DFT code with r²SCAN, at the same k-point, on the structures that VASP relaxed: the perfect cell's and the defect's at charges of +4, +3, +2, +1, 0, −1 and −2. The elements' energies are our DFT code's too, as the chemical potentials are. The structures, the spins, the orbitals that decide which states count and the relaxation that follows a capture are VASP's. So are r²SCAN's own gap and band edges above, and the energy by which the perfect crystal traps a carrier, which therefore compares only roughly with the energies here.", "At a charge of +3, with one unpaired electron and 79% of the atoms' spin on one Cr, it has 5 N at 1.75 to 2.10 Å and 2 Si at 2.67 to 2.74 Å, where Mg had 4 N at 2.19 Å and 2 Si at 2.67 Å, and lies 0.6 Å off the site. At a charge of +2, with two unpaired electrons and 86% of the atoms' spin on one Cr, it has 5 N at 2.01 to 2.14 Å and 2 Si at 2.71 Å, where Mg had 4 N at 2.19 Å and 2 Si at 2.67 Å, and lies 0.6 Å off the site. At a charge of +1, with three unpaired electrons and 96% of the atoms' spin on one Cr, it has 5 N at 2.11 to 2.32 Å and 2 Si at 2.70 Å, where Mg had 4 N at 2.19 Å and 2 Si at 2.67 Å, and lies 0.4 Å off the site. At a charge of 0, with four unpaired electrons and 96% of the atoms' spin on one Cr, it has 4 N at 2.17 Å and 2 Si at 2.68 Å, where Mg had 4 N at 2.19 Å and 2 Si at 2.67 Å. At a charge of −1, with three unpaired electrons and 93% of the atoms' spin on one Cr, it has 4 N at 2.20 Å and 2 Si at 2.64 Å, where Mg had 4 N at 2.19 Å and 2 Si at 2.67 Å.", "At a charge of +1 the defect can capture an electron from the conduction-band bottom, which frees 3.12 eV. The atoms then move, by 4.3 amu^½ Å in mass-weighted distance, and give 1.15 eV to phonons, so the emission peaks at 1.97 eV. Of that relaxation, 0.31 eV is the correction for the cell's size, mostly for the ions' polarisation beyond it. The motion and its forces are only those within the cell. By the forces that set off that motion, the phonons' mean energy is 55 meV, and so the Huang–Rhys factor is 21. That makes the band 0.59 eV wide at half its height in the cold, and 0.67 eV at 300 K. The two states' parabolas cross 0.84 eV up, which is the classical barrier to capture without light. Any error in HSE06's gap passes into these energies. Stiff modes rule the phonons' mean energy, so the Huang–Rhys factor is a lower bound. This isn't the light of a transition within Cr's own d or f shells, which wasn't calculated. In our tests in GaN, this method's emission peaks were 0.15 to 0.9 eV too low.", "Where Cr has a partly filled d or f shell, its levels are less sure, since r²SCAN misplaces such a shell. The spin isn't settled, since with five unpaired electrons the charge of −1 lies only about 0.12 eV higher than with three. At a charge of +4 a state with two unpaired electrons lay lowest in PBEsol, but had some of its charge in a band. So the one that was kept, with no unpaired electrons, may be an excited state, and that charge more stable than it seems.", "N₂ is taken as no richer than at 1000 K and 1 bar, and all else is at 0 K. With the Fermi level less than 1.04 eV above the valence-band top its energy is below zero, so it would form until it had pushed the Fermi level back.", "At a charge of +4, where it isn't stable, the last carriers may be the band's own, which only so small a cell holds near the defect. The size correction reaches 2.4 eV, so the energy at a charge of +4 is less sure. The level (+3/+2) lies inside r²SCAN's own valence band, and would leave the gap if it moved with that edge to HSE06's. By this method, the last hole at a charge of +3 is bound hardly more deeply, if at all, than one that traps itself in the perfect crystal, which gains 0.39 eV with its self-interaction avoided. So it may belong or pass to the host, and that charge may not be stable. The charge +2 is stable by only 0.04 eV, which is within this method's error, so it may not be stable at all. Only the nearest neighbours are listed, so longer bonds may be left out. HSE06 often makes so wide a gap too narrow, by a few tenths of an eV or, in the widest, by over 2 eV, so levels may lie further from one edge or both than is given, and one just inside the true gap may be missed. The edges' error also passes into the formation energies of charged states, and of those with a shallow or localised carrier."]}, "run_times": {"this_property": ["Our DFT code, r²SCAN single point (15 atoms, 60 k-points): 8 s on 4 vCPUs (AMD EPYC).", "Our DFT code, HSE06 single point with band energies (15 atoms, 36 k-points, bands at 5 k-points): 34 s on 16 vCPUs (AMD EPYC).", "Our DFT code, r²SCAN single point with band energies (15 atoms, 126 k-points, bands at 4 k-points): 12 s on 4 vCPUs (AMD EPYC).", "Our DFT code, r²SCAN DFPT Γ-point phonons, permittivity and Born charges with their ground state (15 atoms, 60 k-points, further k-points of its own for the field's response): 26 s on 16 vCPUs (AMD EPYC).", "Our DFT code, r²SCAN DFPT Γ-point phonons with their ground state (15 atoms, 240 k-points): 39 s on 16 vCPUs (AMD EPYC).", "pydefect, finite-size charge corrections, 44 runs: 2 to 4 s each on 4 vCPUs, summing to 1.7 min.", "Our DFT code, r²SCAN single point, 8 runs (90 atoms, 1 k-point): from 20 s to 50 s (spin-polarised, charged cell) on 4 vCPUs (Intel Xeon), summing to 5.3 min.", "Its runs, timed or not, include those on the perfect crystal, and any on an element, but not those behind its hull of competing phases."]}}